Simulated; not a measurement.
{"material": "amorphous Ga₁O₁.₂₉N₀.₁₄ on monolayer WS₂", "family": "amorphous insulators on monolayer channels", "design": {"channel": "WS2", "host": "Ga", "guest": null, "share": 0.3, "nitrogen": 0.1}, "what": "one periodic stack of amorphous Ga₁O₁.₂₉N₀.₁₄ and monolayer WS₂, with two interfaces", "formula": "Ga57W12H8N9O76S24", "method": "A stack is periodic, with one perfect trigonal prismatic sheet of 12 formula units between the two faces of a film of the insulator. The film was melted and quenched alone by the learned potential PET-MAD, with every mass set to 25 u, and four hydrogens on each face, which extra anions balance (two H₂O in an oxide). Restraints kept it within 21 Å, the anions apart, and each hydrogen on an anion near its face. That potential, with D3's dispersion, laid the sheet on the film and set the stack's height. Then r²SCAN+rVV10 relaxed its atoms for up to about eight steps at Γ, and r²SCAN at one other k-point lined up the sheet and the film's middle by the potentials at their atoms. The insulator's edges are medians over 6 cells of the glass alone, which PET-MAD quenched and r²SCAN relaxed. They are from PBE0 with 1/ε∞ of exact exchange, in one snapshot of PET-MAD's zero-point and 300 K vibrations. The sheet is cut from the 2H crystal, as r²SCAN+rVV10 relaxes that. Its edges are the free sheet's in HSE06, each moved as spin–orbit coupling moves r²SCAN's. The code is our DFT code, but for the crystal, the spin–orbit shifts and the glass's ε∞, which are VASP's.", "check_against_measurements": {"summary": "This method failed its check, against 20 barriers for holes by photoemission on MoS₂ and WS₂ of one or more layers. A change of insulator was 1.31 eV off (root mean square), where 0.5 was allowed and predicting no change gives 1.28. The values were 1.0 eV off, and the worst, one each of TiO₂ and ZnO, 2.5 eV. Three changes of channel on silica were 0.95 eV off, against 0.57. Six conduction edges by internal photoemission were from 0.4 eV too low to 1.4 eV too high. These figures are from before hydrogen was tethered to the anions in the melt. The channel's gap, which the barrier for electrons subtracts, is unchecked, as are the density, the permittivity and the bonds.", "properties": {}}, "caveats": ["The barriers rest on the dipoles of the film's faces, which the potential and the assumed amount of hydrogen set, and the standard errors leave that out. The potential feels no long-range field, and nothing keeps a film unpolarised. So a stack's barriers are for the film's middle, between faces whose own can differ by 2 eV. An insulator that is grown on a sheet may meet it quite differently, and its screening of the sheet's gap isn't included.", "A stack has a gap if r²SCAN gives it over 0.3 eV at its one k-point. The others are averaged in, and the mean is unsound if they are the majority.", "By our own rule, a cell is partly crystallised if its cations' strongest Bragg peak is over half a perfect crystal's. Glassy ones have 0.15 to 0.4 of it, and some lie between.", "The hybrid's gaps of these glasses can miss those of real films by about 2 eV either way. Silica's is 9.9 eV against a measured 8.9 (Afanas'ev and Stesmans, 2000).", "The quick quench leaves defects in some films, such as molecules of water, or silicon with under four anions."], "this_stack": {"electron_barrier_ev": -0.455, "hole_barrier_ev": 2.65, "r2scan_gap_at_one_k_point_ev": 1.799}, "mean_of_all_stacks": {"electron_barrier_ev": -0.213, "hole_barrier_ev": 2.412, "percent_with_a_gap": 93.75}, "partly_crystallised": false, "strongest_bragg_peak_of_the_cations": 0.232, "closest_pair_across_without_hydrogen": {"atoms": "S–O", "angstrom": 2.9}, "hydrogens_on_no_anion": 0, "oxygens_with_two_or_more_hydrogens": 1, "quench_ps": 15.3, "structure_from_learned_potential": {"lattice_angstrom": [[10.97, 0.0, 0.0], [-5.485, 9.5, 0.0], [0.0, 0.0, 24.926]], "sites_fractional": [["W", 0.1367, 0.6246, 0.052], ["S", 0.8032, 0.2903, 0.9887], ["S", 0.8039, 0.2925, 0.114], ["W", 0.3037, 0.9576, 0.0529], ["S", 0.9715, 0.6255, 0.9889], ["S", 0.9695, 0.6234, 0.1146], ["W", 0.1368, 0.1237, 0.0538], ["S", 0.8034, 0.7913, 0.9894], ["S", 0.8036, 0.791, 0.115], ["W", 0.302, 0.4568, 0.0534], ["S", 0.9719, 0.1236, 0.9904], ["S", 0.9693, 0.1255, 0.1154], ["W", 0.4699, 0.7915, 0.0525], ["S", 0.1376, 0.4579, 0.9893], ["S", 0.1334, 0.4565, 0.1139], ["W", 0.4707, 0.2911, 0.0534], ["S", 0.1378, 0.9589, 0.9902], ["S", 0.1365, 0.9563, 0.1158], ["W", 0.6375, 0.6243, 0.0522], ["S", 0.3028, 0.2898, 0.9918], ["S", 0.3044, 0.2922, 0.1164], ["W", 0.8038, 0.9577, 0.0525], ["S", 0.4682, 0.6228, 0.9908], ["S", 0.4708, 0.6249, 0.1148], ["W", 0.6369, 0.1246, 0.0521], ["S", 0.3044, 0.7918, 0.9896], ["S", 0.3031, 0.7899, 0.1153], ["W", 0.8044, 0.4585, 0.0511], ["S", 0.47, 0.125, 0.9901], ["S", 0.4715, 0.125, 0.1156], ["W", 0.9706, 0.7909, 0.0522], ["S", 0.6349, 0.4566, 0.9897], ["S", 0.6402, 0.4592, 0.1144], ["W", 0.9699, 0.2907, 0.0516], ["S", 0.6369, 0.9577, 0.9901], ["S", 0.6371, 0.9585, 0.1151], ["N", 0.0561, 0.8147, 0.7275], ["Ga", 0.7673, 0.2949, 0.7416], ["O", 0.7555, 0.2922, 0.4601], ["Ga", 0.0815, 0.9233, 0.6583], ["O", 0.554, 0.4381, 0.2254], ["O", 0.2723, 0.5967, 0.8514], ["O", 0.5375, 0.18, 0.6336], ["O", 0.4428, 0.2976, 0.33], ["Ga", 0.1706, 0.9404, 0.5331], ["O", 0.8453, 0.2856, 0.6773], ["O", 0.0421, 0.062, 0.6266], ["O", 0.7847, 0.7985, 0.5073], ["Ga", 0.271, 0.8573, 0.3663], ["Ga", 0.3533, 0.7328, 0.4773], ["Ga", 0.2522, 0.1949, 0.3462], ["O", 0.3746, 0.4682, 0.5173], ["Ga", 0.4037, 0.4026, 0.4504], ["Ga", 0.2945, 0.6367, 0.6833], ["O", 0.9538, 0.3944, 0.8528], ["O", 0.2596, 0.3193, 0.2844], ["O", 0.9834, 0.9743, 0.4325], ["O", 0.8541, 0.5654, 0.4629], ["O", 0.8225, 0.0687, 0.4882], ["O", 0.5088, 0.3802, 0.7129], ["O", 0.4019, 0.4189, 0.879], ["Ga", 0.8983, 0.527, 0.8339], ["Ga", 0.206, 0.2005, 0.8233], ["Ga", 0.5557, 0.8735, 0.5797], ["O", 0.0731, 0.0376, 0.5303], ["O", 0.2516, 0.3164, 0.4062], ["O", 0.3378, 0.9282, 0.8089], ["O", 0.5947, 0.5444, 0.4596], ["O", 0.1858, 0.8838, 0.6019], ["Ga", 0.3829, 0.0708, 0.4394], ["O", 0.7269, 0.8892, 0.6032], ["O", 0.793, 0.8004, 0.8175], ["Ga", 0.4277, 0.6679, 0.3607], ["Ga", 0.3916, 0.4407, 0.7439], ["O", 0.6192, 0.8506, 0.4001], ["O", 0.7964, 0.595, 0.2929], ["O", 0.8355, 0.0739, 0.8803], ["N", 0.7226, 0.6936, 0.7114], ["O", 0.3471, 0.2583, 0.596], ["O", 0.0528, 0.4972, 0.4427], ["O", 0.9268, 0.9943, 0.7211], ["O", 0.7862, 0.5412, 0.8825], ["O", 0.8764, 0.4431, 0.2355], ["O", 0.5336, 0.5796, 0.3416], ["Ga", 0.4558, 0.1911, 0.6975], ["Ga", 0.9038, 0.9307, 0.5721], ["O", 0.5402, 0.1031, 0.391], ["Ga", 0.259, 0.7272, 0.8055], ["N", 0.8383, 0.4899, 0.7588], ["N", 0.2521, 0.0259, 0.3801], ["Ga", 0.6929, 0.8864, 0.4679], ["Ga", 0.8789, 0.4343, 0.41], ["Ga", 0.4903, 0.1315, 0.8193], ["O", 0.6979, 0.4274, 0.3861], ["O", 0.6272, 0.3547, 0.5417], ["O", 0.3936, 0.7741, 0.6231], ["O", 0.2132, 0.3953, 0.604], ["Ga", 0.8029, 0.207, 0.8518], ["Ga", 0.2043, 0.4618, 0.5358], ["Ga", 0.8949, 0.765, 0.4593], ["Ga", 0.0244, 0.6241, 0.7226], ["Ga", 0.6436, 0.7399, 0.7659], ["O", 0.9335, 0.445, 0.3392], ["N", 0.1088, 0.5945, 0.6568], ["N", 0.5283, 0.7833, 0.5122], ["Ga", 0.1541, 0.2048, 0.5795], ["O", 0.3609, 0.1858, 0.8063], ["Ga", 0.8103, 0.0569, 0.7297], ["Ga", 0.2077, 0.7256, 0.599], ["Ga", 0.4521, 0.4432, 0.282], ["O", 0.4893, 0.5862, 0.7916], ["O", 0.984, 0.262, 0.278], ["Ga", 0.9409, 0.1363, 0.3362], ["Ga", 0.2186, 0.9737, 0.7677], ["O", 0.7755, 0.4764, 0.6523], ["O", 0.2322, 0.5299, 0.3366], ["Ga", 0.023, 0.6013, 0.5011], ["Ga", 0.0438, 0.913, 0.371], ["O", 0.3589, 0.0563, 0.5173], ["Ga", 0.7715, 0.1943, 0.5166], ["O", 0.6166, 0.0619, 0.5624], ["O", 0.3716, 0.7772, 0.7366], ["O", 0.1089, 0.696, 0.2413], ["O", 0.386, 0.533, 0.6822], ["O", 0.0944, 0.0053, 0.8102], ["Ga", 0.7091, 0.5968, 0.3566], ["Ga", 0.7213, 0.7376, 0.6406], ["Ga", 0.5679, 0.6296, 0.5215], ["O", 0.4653, 0.2697, 0.4498], ["Ga", 0.8373, 0.2979, 0.2866], ["Ga", 0.1259, 0.4246, 0.8205], ["O", 0.0745, 0.7, 0.837], ["Ga", 0.5741, 0.2575, 0.351], ["O", 0.2129, 0.5333, 0.2197], ["Ga", 0.0111, 0.1406, 0.4597], ["O", 0.6622, 0.0115, 0.6794], ["N", 0.2026, 0.6354, 0.5312], ["Ga", 0.4068, 0.4496, 0.6151], ["O", 0.0824, 0.7596, 0.3464], ["O", 0.8577, 0.279, 0.5801], ["O", 0.2676, 0.0641, 0.7006], ["Ga", 0.7265, 0.8978, 0.8581], ["Ga", 0.5255, 0.9565, 0.7346], ["O", 0.8449, 0.2004, 0.7775], ["O", 0.6525, 0.2604, 0.2857], ["Ga", 0.6578, 0.4024, 0.467], ["O", 0.3334, 0.8649, 0.4384], ["Ga", 0.7069, 0.4349, 0.2454], ["O", 0.9208, 0.552, 0.5665], ["O", 0.4569, 0.6164, 0.2455], ["O", 0.2182, 0.3425, 0.776], ["N", 0.6007, 0.5799, 0.593], ["O", 0.7574, 0.0944, 0.3253], ["Ga", 0.9761, 0.6084, 0.2946], ["Ga", 0.7374, 0.5143, 0.5844], ["Ga", 0.9329, 0.4418, 0.6262], ["Ga", 0.1592, 0.4343, 0.4014], ["O", 0.0533, 0.0587, 0.3267], ["O", 0.5639, 0.7714, 0.8866], ["O", 0.0962, 0.275, 0.5141], ["Ga", 0.7017, 0.1596, 0.6289], ["N", 0.5645, 0.1477, 0.7473], ["O", 0.9946, 0.243, 0.3998], ["Ga", 0.7097, 0.519, 0.7149], ["O", 0.3425, 0.5959, 0.4285], ["Ga", 0.1634, 0.4137, 0.2761], ["Ga", 0.5945, 0.9809, 0.362], ["Ga", 0.9373, 0.8706, 0.7667], ["O", 0.1323, 0.5628, 0.7648], ["O", 0.0657, 0.7922, 0.4889], ["Ga", 0.4666, 0.1973, 0.5677], ["O", 0.1103, 0.2629, 0.8671], ["O", 0.904, 0.7894, 0.6149], ["O", 0.6494, 0.9137, 0.777], ["O", 0.8506, 0.7535, 0.387], ["O", 0.6351, 0.1962, 0.8649], ["Ga", 0.4412, 0.597, 0.8638], ["O", 0.4178, 0.8306, 0.3361], ["H", 0.518, 0.6279, 0.2156], ["H", 0.1815, 0.7864, 0.2537], ["H", 0.1739, 0.5978, 0.2243], ["H", 0.3604, 0.5965, 0.2294], ["H", 0.0781, 0.7665, 0.8632], ["H", 0.3565, 0.3852, 0.9133], ["H", 0.0148, 0.1868, 0.8769], ["H", 0.6947, 0.4577, 0.8833]]}, "structure_after_r2scan": {"lattice_angstrom": [[10.97, 0.0, 0.0], [-5.485, 9.5, 0.0], [0.0, 0.0, 24.926]], "sites_fractional": [["W", 0.1425, 0.5789, 0.0512], ["S", 0.809, 0.2454, 0.9878], ["S", 0.8105, 0.2469, 0.1139], ["W", 0.3091, 0.9122, 0.0516], ["S", 0.9769, 0.5797, 0.9878], ["S", 0.9759, 0.5789, 0.114], ["W", 0.142, 0.0782, 0.0518], ["S", 0.8087, 0.7459, 0.9881], ["S", 0.8092, 0.745, 0.1145], ["W", 0.3082, 0.4116, 0.0516], ["S", 0.9765, 0.0777, 0.9884], ["S", 0.9757, 0.0795, 0.1145], ["W", 0.4758, 0.7467, 0.0515], ["S", 0.1429, 0.4129, 0.9878], ["S", 0.1405, 0.4103, 0.1136], ["W", 0.4761, 0.2454, 0.052], ["S", 0.1427, 0.9122, 0.9885], ["S", 0.1416, 0.9111, 0.1145], ["W", 0.643, 0.5789, 0.0513], ["S", 0.3089, 0.2439, 0.9893], ["S", 0.3089, 0.2456, 0.1149], ["W", 0.8093, 0.9124, 0.0516], ["S", 0.4755, 0.5796, 0.9892], ["S", 0.4758, 0.579, 0.114], ["W", 0.6428, 0.0797, 0.0516], ["S", 0.3095, 0.7463, 0.9882], ["S", 0.3087, 0.7455, 0.1145], ["W", 0.8101, 0.4129, 0.0506], ["S", 0.4756, 0.079, 0.9887], ["S", 0.4759, 0.0787, 0.1149], ["W", 0.9755, 0.7452, 0.0511], ["S", 0.6409, 0.411, 0.9887], ["S", 0.6449, 0.4128, 0.1141], ["W", 0.9758, 0.2451, 0.0505], ["S", 0.6429, 0.9138, 0.9893], ["S", 0.6428, 0.913, 0.1147], ["N", 0.0552, 0.8249, 0.7294], ["Ga", 0.7658, 0.3023, 0.7422], ["O", 0.7543, 0.3052, 0.4604], ["Ga", 0.0793, 0.935, 0.6606], ["O", 0.5562, 0.4578, 0.2257], ["O", 0.2695, 0.5998, 0.8499], ["O", 0.5374, 0.1903, 0.6337], ["O", 0.4429, 0.3148, 0.3312], ["Ga", 0.1712, 0.9527, 0.5345], ["O", 0.8435, 0.2976, 0.6774], ["O", 0.0414, 0.0759, 0.6282], ["O", 0.7847, 0.8118, 0.5078], ["Ga", 0.2707, 0.8725, 0.3667], ["Ga", 0.3533, 0.7469, 0.4774], ["Ga", 0.2516, 0.2098, 0.3459], ["O", 0.3737, 0.4831, 0.5163], ["Ga", 0.4024, 0.4157, 0.4502], ["Ga", 0.2899, 0.6435, 0.6842], ["O", 0.9499, 0.4018, 0.8517], ["O", 0.2595, 0.334, 0.2839], ["O", 0.9894, 0.9903, 0.4343], ["O", 0.8542, 0.5796, 0.4632], ["O", 0.823, 0.0829, 0.4885], ["O", 0.5065, 0.3863, 0.7121], ["O", 0.376, 0.4072, 0.8772], ["Ga", 0.8939, 0.534, 0.834], ["Ga", 0.2127, 0.2166, 0.826], ["Ga", 0.5552, 0.8845, 0.5803], ["O", 0.074, 0.0494, 0.5322], ["O", 0.2508, 0.3317, 0.4059], ["O", 0.3364, 0.9347, 0.8099], ["O", 0.5939, 0.5573, 0.4595], ["O", 0.1852, 0.8955, 0.6033], ["Ga", 0.3813, 0.0849, 0.4396], ["O", 0.7267, 0.9007, 0.6034], ["O", 0.7922, 0.8081, 0.8186], ["Ga", 0.4243, 0.6808, 0.3598], ["Ga", 0.3906, 0.4477, 0.7432], ["O", 0.6215, 0.8683, 0.4012], ["O", 0.7964, 0.6099, 0.2943], ["O", 0.8271, 0.0766, 0.8809], ["N", 0.7154, 0.6983, 0.7108], ["O", 0.3471, 0.2705, 0.5964], ["O", 0.0512, 0.5088, 0.4431], ["O", 0.9244, 0.9978, 0.7218], ["O", 0.7737, 0.5455, 0.8792], ["O", 0.876, 0.4582, 0.2362], ["O", 0.5338, 0.5963, 0.3416], ["Ga", 0.4543, 0.1977, 0.6977], ["Ga", 0.9046, 0.9437, 0.5735], ["O", 0.5394, 0.118, 0.3913], ["Ga", 0.2567, 0.7336, 0.806], ["N", 0.8367, 0.4981, 0.7585], ["N", 0.252, 0.0405, 0.3799], ["Ga", 0.6932, 0.9005, 0.4689], ["Ga", 0.8774, 0.4477, 0.4103], ["Ga", 0.4895, 0.1373, 0.8192], ["O", 0.6965, 0.4412, 0.3868], ["O", 0.6269, 0.3668, 0.5418], ["O", 0.3932, 0.7841, 0.6237], ["O", 0.2143, 0.4089, 0.6037], ["Ga", 0.8017, 0.2138, 0.8522], ["Ga", 0.2034, 0.4746, 0.5357], ["Ga", 0.8966, 0.7803, 0.4601], ["Ga", 0.0223, 0.6342, 0.7231], ["Ga", 0.6435, 0.7452, 0.7671], ["O", 0.9321, 0.4585, 0.3397], ["N", 0.1071, 0.6062, 0.6569], ["N", 0.5278, 0.7961, 0.5125], ["Ga", 0.1535, 0.2173, 0.5803], ["O", 0.3614, 0.1928, 0.806], ["Ga", 0.8086, 0.0619, 0.7304], ["Ga", 0.2078, 0.738, 0.5996], ["Ga", 0.4518, 0.4586, 0.2822], ["O", 0.4913, 0.5874, 0.7925], ["O", 0.983, 0.2766, 0.278], ["Ga", 0.9391, 0.1503, 0.3354], ["Ga", 0.22, 0.9862, 0.7693], ["O", 0.7751, 0.4888, 0.6516], ["O", 0.2312, 0.543, 0.3357], ["Ga", 0.0236, 0.615, 0.5011], ["Ga", 0.044, 0.9279, 0.3716], ["O", 0.3589, 0.0694, 0.5181], ["Ga", 0.7713, 0.2078, 0.5168], ["O", 0.6174, 0.0733, 0.5625], ["O", 0.3703, 0.7842, 0.7371], ["O", 0.1069, 0.7108, 0.2419], ["O", 0.3842, 0.5423, 0.6823], ["O", 0.0973, 0.0189, 0.812], ["Ga", 0.7084, 0.6119, 0.3577], ["Ga", 0.72, 0.7478, 0.6408], ["Ga", 0.5671, 0.6424, 0.5214], ["O", 0.463, 0.2827, 0.4508], ["Ga", 0.8355, 0.3116, 0.2865], ["Ga", 0.1205, 0.4295, 0.8193], ["O", 0.072, 0.7053, 0.8379], ["Ga", 0.5731, 0.2717, 0.3509], ["O", 0.2087, 0.5456, 0.218], ["Ga", 0.0101, 0.1561, 0.459], ["O", 0.6626, 0.0206, 0.6796], ["N", 0.2026, 0.6489, 0.5315], ["Ga", 0.4076, 0.4612, 0.6155], ["O", 0.082, 0.7733, 0.3476], ["O", 0.8586, 0.2909, 0.5802], ["O", 0.266, 0.0729, 0.7011], ["Ga", 0.7196, 0.9, 0.8595], ["Ga", 0.5248, 0.9628, 0.7346], ["O", 0.8435, 0.2067, 0.7775], ["O", 0.6512, 0.2764, 0.2857], ["Ga", 0.6566, 0.4154, 0.467], ["O", 0.3333, 0.8801, 0.4391], ["Ga", 0.7073, 0.4517, 0.246], ["O", 0.92, 0.5628, 0.566], ["O", 0.454, 0.6317, 0.2453], ["O", 0.218, 0.351, 0.7756], ["N", 0.6002, 0.5918, 0.5924], ["O", 0.7557, 0.1094, 0.3254], ["Ga", 0.9761, 0.6232, 0.2955], ["Ga", 0.7375, 0.527, 0.584], ["Ga", 0.9314, 0.4537, 0.6264], ["Ga", 0.158, 0.4488, 0.4006], ["O", 0.0523, 0.0732, 0.3275], ["O", 0.5588, 0.7659, 0.8866], ["O", 0.0955, 0.2871, 0.5144], ["Ga", 0.7021, 0.1701, 0.6293], ["N", 0.563, 0.1535, 0.7472], ["O", 0.993, 0.2566, 0.3992], ["Ga", 0.7075, 0.5266, 0.7147], ["O", 0.3402, 0.6116, 0.4277], ["Ga", 0.1622, 0.4274, 0.2745], ["Ga", 0.5943, 0.9958, 0.3628], ["Ga", 0.9416, 0.8839, 0.7705], ["O", 0.1308, 0.5709, 0.7639], ["O", 0.0666, 0.8059, 0.4898], ["Ga", 0.4668, 0.2101, 0.5681], ["O", 0.0983, 0.2658, 0.865], ["O", 0.9038, 0.802, 0.616], ["O", 0.6469, 0.9188, 0.7772], ["O", 0.8504, 0.7689, 0.388], ["O", 0.6363, 0.2085, 0.8639], ["Ga", 0.434, 0.5933, 0.8631], ["O", 0.4178, 0.8455, 0.3368], ["H", 0.5182, 0.645, 0.2163], ["H", 0.1799, 0.8028, 0.2528], ["H", 0.1708, 0.6108, 0.223], ["H", 0.3588, 0.6116, 0.2284], ["H", 0.078, 0.7683, 0.8662], ["H", 0.3389, 0.3783, 0.9129], ["H", 0.0042, 0.1864, 0.8742], ["H", 0.6989, 0.4519, 0.8883]]}, "definitions": "The barrier for holes is the channel's valence edge less the insulator's, and that for electrons is the insulator's conduction edge less the channel's. By our own rule, the glass's valence edge passes over one filled level for every 20 anions, which in oxides usually puts it 0.2 to 0.7 eV under the highest, and with nitrogen can put it further. Its conduction edge passes over up to as many empty levels that are spread over fewer than ten atoms.", "run_times": ["r²SCAN and HSE06 on the channel in our DFT code, 2 runs (3 to 12 atoms): 22 to 28 s each on 16 vCPUs (AMD EPYC, Intel Xeon).", "melt, quench and vibrations of the glass with PET-MAD, 6 runs (124 atoms): 2,705 to 3,780 s each on 4 vCPUs (AMD EPYC).", "r²SCAN relaxation of the glass in our DFT code, 6 runs (124 atoms): 162 to 2,187 s each on 16 vCPUs (AMD EPYC, Intel Xeon).", "levels of the glass in our DFT code, once with HSE06 and twice with dielectric-dependent PBE0, 6 runs (124 atoms): 413 to 1,172 s each on 16 vCPUs (AMD EPYC, Intel Xeon).", "melt and quench of the film with PET-MAD, 16 runs (150 atoms): 1,989 to 5,674 s each on 4 vCPUs (AMD EPYC).", "relaxation of the sheet on the film with PET-MAD and D3, 16 runs (186 atoms): 515 to 1,269 s each on 4 vCPUs (AMD EPYC).", "r²SCAN+rVV10 relaxation of the stack in our DFT code, 16 runs (186 atoms): 65 to 136 s each on 16 vCPUs (AMD EPYC, Intel Xeon)."]}